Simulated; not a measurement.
{"formula": "HfZr4Zn", "space_group": "P4/mmm", "property": "relaxed structure and formation energy", "method": {"name": "r²SCAN", "program": "dft", "known_error": "On alloys and other crystals with few anions or none in our tests, it missed measured formation enthalpies by 0.05 eV per atom and volumes by 1.5% on average. Its competing phases and elements may have used any of our builds. Put on one zero, their energies agreed within 0.13 meV per atom in nine of ten, but about one magnetic run in fifty ended in another state."}, "notes": ["A learned potential took the relaxation's first steps, and DFT finished it. No distortion of lower symmetry was looked for, except any that an order of spins or orbitals brings, so the crystal may be unstable against one.", "The values with spin–orbit coupling rest on a further run, with no atom moved. All the others leave it out.", "The hull is built from a list of measured and predicted phases of these elements, in the same method. Most of those were relaxed by a learned potential and then loosely by DFT, which in a few left the potential's cell as it was.", "In our tests the cohesive energies of 22 transition metals missed by 0.4 eV per atom on average, and a compound carries its elements' errors in proportion.", "The states at the Fermi level are averaged over about 0.1 eV.", "A label such as Zr1 counts that element's sites, in the structure's order.", "The formation energy is relative to hcp Hf, ω-Zr (lower in r²SCAN than its usual form) and hcp Zn.", "Our list of phases has no other structure of this formula, so none was compared."], "values": {"formation_energy_eV_per_atom": -0.058, "energy_above_hull_meV_per_atom": 65, "cohesive_energy_eV_per_atom": 5.16, "band_gap_eV": 0.0, "states_at_fermi_level_per_eV_per_atom": 1.38, "unenhanced_sommerfeld_coefficient_mJ_per_K2_per_mol_of_atoms": 3.25, "density_g_per_cm3": 7.79, "volume_Å3_per_atom": 21.64, "magnetic_order": "none", "formation_energy_with_spin_orbit_eV_per_atom": -0.06, "band_gap_with_spin_orbit_eV": 0.0, "states_at_fermi_level_with_spin_orbit_per_eV_per_atom": 1.38, "dimensions_of_bonding": 3, "is_polar": false, "nearest_neighbours_Å": {"Zr–Zn": 2.91, "Hf–Zr": 3.17}, "neighbours": {"Hf": "8 Zr at 3.17 Å and 4 Hf at 3.22 Å [cuboctahedron]", "Zr1": "4 Zn at 2.91 Å and 9 Zr (4 at 3.20, 4 at 3.22 and 1 at 3.62 Å)", "Zr2": "4 Hf at 3.17 Å and 8 Zr (4 at 3.20 and 4 at 3.22 Å) [cuboctahedron]", "Zn": "8 Zr at 2.91 Å and 4 Zn at 3.22 Å [distorted cuboctahedron]"}, "lowest_mixture_of_other_formulas": [{"formula": "HfZr2", "space_group": "P6/mmm", "share_of_atoms": 0.5, "formation_energy_eV_per_atom": -0.03, "structure_is_from": "OQMD"}, {"formula": "ZrZn", "space_group": "Pm-3m", "share_of_atoms": 0.333, "formation_energy_eV_per_atom": -0.322, "structure_is_from": "the Materials Project"}, {"formula": "Zr", "share_of_atoms": 0.167}], "energy_above_that_mixture_meV_per_atom": 65}, "structure": {"cell": {"a": 3.219, "c": 12.533}, "sites": [["Hf", "1a", 0, 0, 0], ["Zr", "2g", 0, 0, 0.3556], ["Zr", "2h", 0.5, 0.5, 0.1766], ["Zn", "1d", 0.5, 0.5, 0.5]], "relaxed_in": "r²SCAN", "before_relaxation": {"source": "a calculated one from the Alexandria database", "space_group": "P4/mmm", "cell": {"a": 3.205, "c": 12.685}, "sites": [["Hf", "1a", 0, 0, 0], ["Zr", "2g", 0, 0, 0.3532], ["Zr", "2h", 0.5, 0.5, 0.1744], ["Zn", "1d", 0.5, 0.5, 0.5]]}}, "notes_on_the_results": {"notes": ["No lower state came from starting with parallel or opposed spins."]}, "run_times": {"relaxation_and_ground_state": ["The learned potential PET-MAD, first guess at the structure, which DFT may not use (6 atoms): 21 s on 4 vCPUs (AMD EPYC).", "r²SCAN single point, 11 runs: from 9 s (6 atoms, 256 k-points, light settings) to 48 s (6 atoms, 256 k-points, spin-polarised, light settings) on 4 vCPUs (Intel Xeon), summing to 4.9 min.", "r²SCAN relaxation (6 atoms, 288 k-points, 5 steps): 15 s on 4 vCPUs (Intel Xeon).", "r²SCAN relaxation (6 atoms, 676 k-points, 5 steps): 23 s on 16 vCPUs (Intel Xeon).", "r²SCAN single point with band energies (6 atoms, 324 k-points, bands at 168 k-points): 17 s on 4 vCPUs (Intel Xeon).", "r²SCAN single point with density of states (6 atoms, 243 k-points, 1,944-point k-mesh for the density of states): 12 s on 4 vCPUs (Intel Xeon).", "r²SCAN+SOC single point with density of states (6 atoms, 243 k-points, 1,944-point k-mesh for the density of states): 21 s on 16 vCPUs (Intel Xeon).", "Together these used 36 vCPU-minutes."]}}